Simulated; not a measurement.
{"formula": "Mn4Ta2O9", "space_group": "P-3c1", "property": "infrared spectrum", "method": {"name": "r²SCAN+U (U = 1.7 eV on Mn), from the harmonic vibrations at Γ and the Born charges, with those charges from Berry phases, and with the electronic permittivity in HSE06", "program": "dft", "known_error": "In our tests of r²SCAN on 200 measured infrared and Raman lines of 41 crystals, half of the frequencies were within 1.6% and nine in ten within 7%, soft ones worst, but no intensity was compared with a measurement; none of those tests was on a magnet."}, "notes": ["By symmetry, the optical modes are 7A1g + 15Eg, seen in Raman spectra alone; 7A2u + 14Eu, seen in infrared spectra alone; and 7A1u + 8A2g, seen in neither.", "Only a few kinds of bond are examined in naming a mode's motion, so it may also stretch others.", "The lines are at their harmonic, transverse frequencies. Stability away from Γ wasn't calculated. Intensities are areas, averaged over directions and for a mole of the formula as it's written. A relative one has the largest as 100, and is null where symmetry forbids the line. Brackets give the direction of the field that is absorbed. Only the main shares of the kinetic energy are given.", "The values leave out spin–orbit coupling.", "The remaining notes are on the crystal's structure and ground state.", "In our tests on oxides of divalent Mn or Ni, the gap in r²SCAN with a U was mostly too narrow, by up to 1.8 eV.", "r²SCAN+U can choose the wrong magnetic order, or give one to a crystal that really has none."], "caution": "Some of these results are doubtful; see the notes after them.", "structure": {"cell": {"a": 5.324, "c": 14.351}, "sites": [["Mn", "4d", "1/3", "2/3", 0.0185], ["Mn", "4d", "1/3", "2/3", 0.3036], ["Ta", "4c", 0, 0, 0.1432], ["O", "6f", 0.2769, 0, 0.25], ["O", "12g", 0.0274, 0.3353, 0.9139]], "relaxed_in": "r²SCAN+U (U = 1.7 eV on Mn)", "starting_structure": "a calculated one from the Materials Project"}, "values": {"infrared_active_lines": 21, "strongest_line_cm-1": 589, "its_intensity_km_per_mol": 2776, "total_intensity_km_per_mol": 13171, "highest_polar_longitudinal_frequency_cm-1": 770, "lines": [{"frequency_cm-1": 61, "symmetry": "Eg", "relative_intensity": null, "raman_active": true, "kinetic_energy": "Ta 54%, Mn 27%, O 19%"}, {"frequency_cm-1": 62, "symmetry": "Eu (⊥ c)", "relative_intensity": 0, "raman_active": false, "kinetic_energy": "Ta 54%, Mn 31%, O 15%"}, {"frequency_cm-1": 104, "symmetry": "Eg", "relative_intensity": null, "raman_active": true, "kinetic_energy": "Ta 81%"}, {"frequency_cm-1": 109, "symmetry": "A2g", "relative_intensity": null, "raman_active": false, "kinetic_energy": "Ta 75%, O 16%"}, {"frequency_cm-1": 121, "symmetry": "A1g", "relative_intensity": null, "raman_active": true, "kinetic_energy": "Mn 93%"}, {"frequency_cm-1": 128, "symmetry": "A2u (∥ c)", "relative_intensity": 4, "raman_active": false, "kinetic_energy": "Mn 69%, Ta 27%"}, {"frequency_cm-1": 132, "symmetry": "A2g", "relative_intensity": null, "raman_active": false, "kinetic_energy": "Mn 88%"}, {"frequency_cm-1": 135, "symmetry": "A1u", "relative_intensity": null, "raman_active": false, "kinetic_energy": "Mn 90%"}, {"frequency_cm-1": 145, "symmetry": "Eu (⊥ c)", "relative_intensity": 3, "raman_active": false, "kinetic_energy": "Mn 79%, O 16%"}, {"frequency_cm-1": 163, "symmetry": "A2g", "relative_intensity": null, "raman_active": false, "kinetic_energy": "Mn 95%"}, {"frequency_cm-1": 163, "symmetry": "A1u", "relative_intensity": null, "raman_active": false, "kinetic_energy": "Ta 49%, Mn 37%"}, {"frequency_cm-1": 168, "symmetry": "Eu (⊥ c)", "relative_intensity": 1, "raman_active": false, "kinetic_energy": "Mn 59%, Ta 28%"}, {"frequency_cm-1": 173, "symmetry": "A1g", "relative_intensity": null, "raman_active": true, "kinetic_energy": "Mn 82%, Ta 16%"}, {"frequency_cm-1": 182, "symmetry": "Eg", "relative_intensity": null, "raman_active": true, "kinetic_energy": "Mn 69%, O 30%"}, {"frequency_cm-1": 193, "symmetry": "Eg", "relative_intensity": null, "raman_active": true, "kinetic_energy": "Mn 66%, O 19%"}, {"frequency_cm-1": 195, "symmetry": "Eg", "relative_intensity": null, "raman_active": true, "kinetic_energy": "Mn 65%, O 35%"}, {"frequency_cm-1": 207, "symmetry": "Eu (⊥ c)", "relative_intensity": 11, "raman_active": false, "kinetic_energy": "Mn 62%, O 26%"}, {"frequency_cm-1": 217, "symmetry": "A2u (∥ c)", "relative_intensity": 16, "raman_active": false, "kinetic_energy": "Mn 90%"}, {"frequency_cm-1": 222, "symmetry": "Eu (⊥ c)", "relative_intensity": 1, "raman_active": false, "kinetic_energy": "O 51%, Mn 43%"}, {"frequency_cm-1": 227, "symmetry": "A1g", "relative_intensity": null, "raman_active": true, "kinetic_energy": "Ta 67%, Mn 21%"}, {"frequency_cm-1": 233, "symmetry": "Eg", "relative_intensity": null, "raman_active": true, "kinetic_energy": "Mn 81%"}, {"frequency_cm-1": 234, "symmetry": "Eu (⊥ c)", "relative_intensity": 35, "raman_active": false, "kinetic_energy": "Mn 60%, O 36%"}, {"frequency_cm-1": 238, "symmetry": "Eg", "relative_intensity": null, "raman_active": true, "kinetic_energy": "O 65%, Mn 32%"}, {"frequency_cm-1": 251, "symmetry": "Eg", "relative_intensity": null, "raman_active": true, "kinetic_energy": "O 64%, Mn 29%"}, {"frequency_cm-1": 254, "symmetry": "Eu (⊥ c)", "relative_intensity": 11, "raman_active": false, "kinetic_energy": "O 62%, Mn 20%, Ta 18%"}, {"frequency_cm-1": 255, "symmetry": "A1u", "relative_intensity": null, "raman_active": false, "kinetic_energy": "Mn 55%, Ta 43%"}, {"frequency_cm-1": 265, "symmetry": "A2u (∥ c)", "relative_intensity": 60, "raman_active": false, "kinetic_energy": "O 82%, Ta 16%"}, {"frequency_cm-1": 309, "symmetry": "A2g", "relative_intensity": null, "raman_active": false, "kinetic_energy": "O 95%"}, {"frequency_cm-1": 314, "symmetry": "Eg", "relative_intensity": null, "raman_active": true, "kinetic_energy": "O 91%"}, {"frequency_cm-1": 320, "symmetry": "A1g", "relative_intensity": null, "raman_active": true, "kinetic_energy": "O 93%"}, {"frequency_cm-1": 342, "symmetry": "Eg", "relative_intensity": null, "raman_active": true, "kinetic_energy": "O 83%"}, {"frequency_cm-1": 343, "symmetry": "Eu (⊥ c)", "relative_intensity": 46, "raman_active": false, "kinetic_energy": "O 93%"}, {"frequency_cm-1": 352, "symmetry": "A2u (∥ c)", "relative_intensity": 0, "raman_active": false, "kinetic_energy": "O 96%"}, {"frequency_cm-1": 355, "symmetry": "A1u", "relative_intensity": null, "raman_active": false, "kinetic_energy": "O 89%"}, {"frequency_cm-1": 359, "symmetry": "Eu (⊥ c)", "relative_intensity": 60, "raman_active": false, "kinetic_energy": "O 91%"}, {"frequency_cm-1": 359, "symmetry": "Eg", "relative_intensity": null, "raman_active": true, "kinetic_energy": "O 92%"}, {"frequency_cm-1": 361, "symmetry": "A2g", "relative_intensity": null, "raman_active": false, "kinetic_energy": "O 99%"}, {"frequency_cm-1": 369, "symmetry": "Eu (⊥ c)", "relative_intensity": 7, "raman_active": false, "kinetic_energy": "O 95%"}, {"frequency_cm-1": 399, "symmetry": "A2u (∥ c)", "relative_intensity": 13, "raman_active": false, "kinetic_energy": "O 97%"}, {"frequency_cm-1": 403, "symmetry": "A1g", "relative_intensity": null, "raman_active": true, "kinetic_energy": "O 96%"}, {"frequency_cm-1": 417, "symmetry": "A1u", "relative_intensity": null, "raman_active": false, "kinetic_energy": "O 93%"}, {"frequency_cm-1": 434, "symmetry": "A2g", "relative_intensity": null, "raman_active": false, "kinetic_energy": "O 97%"}, {"frequency_cm-1": 442, "symmetry": "Eu (⊥ c)", "relative_intensity": 36, "raman_active": false, "kinetic_energy": "O 99%", "motion": "stretches Ta–O"}, {"frequency_cm-1": 444, "symmetry": "Eg", "relative_intensity": null, "raman_active": true, "kinetic_energy": "O 99%", "motion": "stretches Ta–O"}, {"frequency_cm-1": 545, "symmetry": "Eg", "relative_intensity": null, "raman_active": true, "kinetic_energy": "O 97%"}, {"frequency_cm-1": 545, "symmetry": "Eu (⊥ c)", "relative_intensity": 0, "raman_active": false, "kinetic_energy": "O 98%"}, {"frequency_cm-1": 546, "symmetry": "A2u (∥ c)", "relative_intensity": 37, "raman_active": false, "kinetic_energy": "O 92%", "motion": "stretches Ta–O"}, {"frequency_cm-1": 586, "symmetry": "Eu (⊥ c)", "relative_intensity": 22, "raman_active": false, "kinetic_energy": "O 93%", "motion": "stretches Ta–O"}, {"frequency_cm-1": 589, "symmetry": "Eu (⊥ c)", "relative_intensity": 100, "raman_active": false, "kinetic_energy": "O 93%", "motion": "stretches Ta–O"}, {"frequency_cm-1": 616, "symmetry": "Eg", "relative_intensity": null, "raman_active": true, "kinetic_energy": "O 94%", "motion": "stretches Ta–O"}, {"frequency_cm-1": 618, "symmetry": "Eg", "relative_intensity": null, "raman_active": true, "kinetic_energy": "O 94%", "motion": "stretches Ta–O"}, {"frequency_cm-1": 620, "symmetry": "A1u", "relative_intensity": null, "raman_active": false, "kinetic_energy": "O 97%", "motion": "stretches Ta–O"}, {"frequency_cm-1": 620, "symmetry": "A1g", "relative_intensity": null, "raman_active": true, "kinetic_energy": "O 98%", "motion": "stretches Ta–O"}, {"frequency_cm-1": 638, "symmetry": "A2g", "relative_intensity": null, "raman_active": false, "kinetic_energy": "O 90%", "motion": "stretches Ta–O"}, {"frequency_cm-1": 736, "symmetry": "A2u (∥ c)", "relative_intensity": 11, "raman_active": false, "kinetic_energy": "O 100%", "motion": "stretches Ta–O"}, {"frequency_cm-1": 772, "symmetry": "A1u", "relative_intensity": null, "raman_active": false, "kinetic_energy": "O 97%", "motion": "stretches Ta–O"}, {"frequency_cm-1": 775, "symmetry": "A2g", "relative_intensity": null, "raman_active": false, "kinetic_energy": "O 98%", "motion": "stretches Ta–O"}, {"frequency_cm-1": 781, "symmetry": "A1g", "relative_intensity": null, "raman_active": true, "kinetic_energy": "O 98%", "motion": "stretches Ta–O"}]}, "ground_state": {"method": "r²SCAN+U", "program": "dft", "energy_above_hull_meV_per_atom": 0, "magnetic_order": "antiferromagnetic"}, "notes_on_the_results": {"notes": ["The field's k-mesh was a little too coarse. So HSE06's response is corrected by half of the change that PBEsol+U shows from that mesh to a converged one, since HSE06's electronic permittivity changed by about that share in our tests. Uncorrected, the mean electronic permittivity is 4.25. In our tests HSE06's electronic permittivity was 5% below the measured one in MnO, and 7 to 25% below PBEsol+U's in four oxides.", "The Born charges, as means over directions and each element's atoms, are 2.54 for Mn, 5.59 for Ta and −2.37 for O. A line's dipole needn't follow from the mean Born charges, since their principal values run from 1.87 to 2.77 for Mn and from −3.87 to −1.39 for O."]}, "run_times": {"this_property": ["r²SCAN+U finite-difference Γ-point phonons with their ground state (30 atoms, 36 k-points, spin-polarised): 15 min on 16 vCPUs (AMD EPYC).", "r²SCAN+U single point with Berry-phase polarisation (30 atoms, 50 k-points, spin-polarised): 4.1 min on 4 vCPUs (AMD EPYC).", "r²SCAN+U single point with Berry-phase polarisation, 15 runs (30 atoms, 50 k-points, spin-polarised): 2.7 to 5.4 min each on 16 vCPUs, summing to 46 min.", "HSE06 single point (30 atoms, 9 k-points, spin-polarised): 54 s on 16 vCPUs (AMD EPYC).", "HSE06 DFPT permittivity and Born charges with their ground state (30 atoms, 9 k-points, spin-polarised): 8.4 min on 32 vCPUs (AMD EPYC).", "PBEsol+U single point (30 atoms, 36 k-points, spin-polarised): 19 s on 4 vCPUs (AMD EPYC 9R45).", "PBEsol+U single point (30 atoms, 144 k-points, spin-polarised): 33 s on 16 vCPUs (AMD EPYC).", "PBEsol+U single point with band energies, 2 runs (30 atoms, 144 k-points, spin-polarised): 25 s (bands at 4 k-points) and 50 s (bands at 48 k-points) on 16 vCPUs (AMD EPYC).", "PBEsol+U DFPT permittivity and Born charges with their ground state, 2 runs (30 atoms, spin-polarised): 78 s (9 k-points) and 6.3 min (50 k-points, 72-point k-mesh for the field's response in a reduced basis) on 16 vCPUs (AMD EPYC).", "Together these used 24 vCPU-hours."]}}